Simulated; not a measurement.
{"formula": "CsCuS", "space_group": "Cmcm", "property": "band gap", "method": {"name": "HSE06, without phonons or spin–orbit coupling, but for the values that name the coupling", "program": "dft", "known_error": "In our tests on 80 compounds of Cu or Ag, HSE06 missed the measured gap by 0.35 eV on average, and was usually too narrow."}, "caution": "The crystal's structure or ground state is in some doubt; see the notes after the results.", "structure": {"cell": {"a": 5.242, "b": 14.818, "c": 5.039}, "sites": [["Cs", "4c", 0, 0.3519, 0.25], ["Cu", "4a", 0, 0, 0], ["S", "4c", 0, 0.117, 0.25]], "relaxed_in": "r²SCAN+rVV10", "starting_structure": "a calculated one from the Alexandria database"}, "values": {"band_gap_eV": 2.62, "gap_type": "direct", "valence_top_at": "Γ", "conduction_bottom_at": "Γ", "least_direct_gap_eV": 2.62, "band_gap_with_spin_orbit_eV": 2.61}, "ground_state": {"method": "r²SCAN+rVV10", "program": "dft", "energy_above_hull_meV_per_atom": 0, "band_gap_eV": 1.68, "magnetic_order": "none"}, "notes_on_the_results": {"notes": ["The gap with spin–orbit coupling is HSE06's, less the 0.01 eV that the coupling takes from the gap in r²SCAN on this structure.", "The remaining notes are on the crystal's structure and ground state.", "Only estimates put some other structures of this formula higher, so one may still be lower. They rest partly on a stored DFT result in the DFT code's r²SCAN, shifted by a fit to the scale of the DFT code's r²SCAN+rVV10, and partly on structures that a learned potential relaxed, and DFT didn't."]}, "run_times": {"this_property": ["HSE06 single point with band energies (6 atoms, 75 k-points, bands at 2 k-points): 10 s on 16 vCPUs (AMD EPYC).", "r²SCAN single point, 2 runs (6 atoms): 8 s (75 k-points) and 14 s (200 k-points) on 4 vCPUs (Intel Xeon).", "r²SCAN single point with band energies, 2 runs (6 atoms, 75 k-points): 6 s (bands at 4 k-points) and 11 s (bands at 58 k-points) on 4 vCPUs (AMD EPYC).", "r²SCAN+SOC single point with band energies (6 atoms, 75 k-points, with a search for the band edges over many further k-points): 6 s on 16 vCPUs (AMD EPYC).", "Together these used 6.9 vCPU-minutes.", "Of these, the runs added for a study of the band edges with spin–orbit coupling (methods run: r²SCAN, r²SCAN+SOC) used 4.2 vCPU-minutes.", "A calculation may also rest on runs that weren't added for it."]}}